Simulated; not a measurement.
{"material": "amorphous SiO₂/largely crystalline HfO₂ with an oxide layer of 75% Ge and 25% Sc", "family": "dipole layers between amorphous silica and largely crystalline hafnia", "design": {"dopant": "Ge", "codopant": "Sc", "share": 25}, "added_cations_1e14_per_cm2": {"Ge": 5.44, "Sc": 1.81}, "method": "Learned potentials made this structure. NEP89 quenched the two films, and PET-MAD relaxed them, and then, with every mass set to 25 u, melted the middle of the stack at 5000 K, held it at 3200 K for 4.5 ps, cooled it to 1400 K in 9 ps and then to 100 K, and relaxed it. r²SCAN at 500 eV (PAW, Γ point, dipole correction) then relaxed it for up to 12 steps, towards 0.12 eV/Å. Atoms tagged 0 stayed where the potentials put them, and those tagged 2 moved as one body. The undoped stacks' and crystalline oxides' values were calculated beforehand in the DFT code, with the same PAW files. A threshold shift is the vacuum step of a blank, which is the same stack with a layer of HfO₂, less this stack's.", "check_against_measurements": "This method missed its check: for six elements, differences between mean shifts were 0.32 V off, where 0.25 was allowed and predicting no change gives 0.44. That supports a large change's direction, and not its size. The other quantities are unchecked. No measured shift was compared for Ge. Measured with Sc alone, in other stacks: −0.05 V for a whole film of its oxide, with fixed charge taken out (Adachi et al., ECS Transactions 11(4), 157, 2007).", "limits": "There is no silicon channel, gate metal or fixed charge, and the layer was put at the interface by hand. The potentials have no explicit long-range electrostatics. PET-MAD's energies favour large dipoles more than r²SCAN's do, so it probably exaggerates differences between layers. The slab's free faces can set its gap. The melt's height is fixed by an assumed volume for each oxide, which the added thickness mostly repeats.", "note": "This is one small glass. Its step scatters from glass to glass by 0.6 to 1.2 V, depending on the layer, so only the mean of many is a prediction. A state's shares are as the DFT code divides it among the atoms, and another division would give other shares.", "zero_of_the_shifts": "The blank only adds HfO₂ to HfO₂, which should shift nothing, yet its vacuum step lies 0.26 ± 0.05 V from that of the stack with no layer, for an unknown cause. So the zero of these shifts is unsure by about that much, and those from the blank were mostly more negative than the measured ones. This layer's mean shift is negative from the blank and positive from the stack with no layer, so the calculation doesn't show which way it moves a threshold.", "threshold_shift_of_all_cells_V": {"mean": -0.176, "standard_error": 0.079, "cells": 125, "mean_from_the_stack_with_no_layer": 0.093}, "r2SCAN": {"vacuum_step_hafnia_less_silica_eV": -1.601, "slab_gap_eV": 4.035, "highest_filled_state_shares": {"O": 0.96, "Si": 0.0, "Hf": 0.03, "Ge": 0.01, "Sc": 0.0}, "lowest_empty_state_shares": {"O": 0.18, "Si": 0.01, "Hf": 0.03, "Ge": 0.02, "Sc": 0.76}, "threshold_shift_V": -0.402, "largest_force_left_eV_per_angstrom": 0.117, "dopants": {"Ge": {"effective_coordination_number": 4.11, "oxygen_bond_angstrom": 1.753, "share_of_its_oxygens_on_Si": 0.2, "share_of_its_oxygens_on_Hf": 0.65}, "Sc": {"effective_coordination_number": 4.28, "oxygen_bond_angstrom": 2.086, "share_of_its_oxygens_on_Si": 0.67, "share_of_its_oxygens_on_Hf": 0.44}}, "Si_O_Si_bridges": 42, "oxygens_on_one_Si": 12, "O_O_bonds": 0}, "structure_from_the_learned_potentials": {"cell_angstrom": [10.5, 10.5, 30.0], "elements": "O O Si O Si Si Si O O O O Si O O O O O O O Si O Si O Si O Si Si O O Si O Si O O O O O Si O O Si O Si Si O O Si O O O O Si Si O O O Si O Si O O O O O O O O Si O Si Si O Hf O O Hf O Hf O O Hf O Hf O O O O O Hf Hf O O Hf O O O O Hf O O Hf O O O O O O O Hf Hf O O O O Hf O Hf O Hf Hf O O Hf Hf Hf O O Hf O O Hf O Hf O O O O Hf O Hf O O O O Ge O O O Ge O O O Ge O O O O Ge Sc O O Ge O Ge O O Sc", "tags": "01110001101101101001010101101101101111000100010111111011000110001001110122111111122221211221121121211211112212212122222112221121222221112211212111111111111111111111111", "positions_angstrom": [[1.367, 3.552, 9.39], [3.239, 4.942, 10.636], [6.8, 4.992, 9.932], [5.228, 3.545, 11.946], [2.68, 0.043, 7.594], [1.785, 3.06, 7.893], [7.221, 2.867, 6.278], [4.526, 8.81, 13.603], [8.744, 8.802, 11.293], [1.906, 1.447, 7.826], [6.253, 9.718, 11.745], [2.436, 5.377, 13.912], [5.672, 4.278, 8.981], [0.419, 9.062, 12.56], [3.901, 8.528, 11.083], [3.459, 10.0, 8.94], [4.119, 2.23, 14.045], [0.466, 3.497, 6.968], [2.461, 7.602, 8.92], [2.314, 0.55, 17.165], [6.526, 1.433, 5.877], [0.223, 5.949, 12.148], [8.234, 2.994, 7.63], [7.645, 9.956, 10.903], [9.153, 5.465, 6.9], [4.516, 4.991, 11.644], [8.666, 1.411, 12.798], [6.089, 9.77, 7.111], [8.38, 0.859, 11.261], [4.68, 9.507, 12.133], [8.081, 5.749, 9.219], [10.397, 8.631, 11.105], [0.679, 4.528, 11.543], [5.876, 3.805, 6.491], [0.269, 2.231, 15.507], [0.079, 7.01, 10.942], [5.741, 5.85, 10.928], [1.987, 3.908, 10.815], [10.291, 7.312, 8.214], [7.688, 7.738, 7.689], [4.943, 3.433, 7.802], [9.946, 2.422, 13.006], [8.811, 6.591, 8.021], [9.366, 3.856, 6.748], [3.839, 0.305, 6.447], [2.71, 6.489, 15.138], [5.399, 0.698, 6.843], [2.663, 2.674, 11.619], [7.508, 7.482, 13.856], [3.852, 5.387, 13.086], [1.471, 6.404, 13.084], [8.019, 5.913, 13.998], [6.804, 3.623, 12.351], [5.242, 8.067, 8.901], [7.548, 3.939, 10.93], [9.391, 5.954, 13.064], [3.756, 8.474, 9.472], [8.5, 3.417, 5.359], [6.584, 8.789, 8.278], [3.886, 0.417, 12.171], [8.37, 5.4, 15.478], [1.533, 9.385, 7.298], [3.312, 3.668, 7.591], [7.314, 9.8, 9.327], [8.761, 0.12, 13.737], [0.505, 9.265, 9.691], [5.182, 1.82, 8.034], [0.738, 2.534, 14.005], [7.332, 2.302, 13.083], [3.167, 1.701, 12.829], [1.046, 8.33, 8.477], [1.755, 1.345, 13.547], [8.463, 9.698, 23.107], [4.965, 0.634, 24.634], [8.14, 6.732, 20.759], [9.027, 5.079, 17.343], [3.934, 8.383, 16.13], [3.286, 3.012, 20.44], [8.277, 9.722, 20.904], [5.269, 9.651, 20.957], [9.814, 1.467, 16.999], [10.211, 5.566, 22.825], [1.459, 4.447, 23.111], [3.213, 0.31, 22.822], [3.212, 5.558, 22.816], [1.513, 8.062, 17.511], [10.213, 0.315, 22.814], [3.817, 6.488, 17.845], [9.969, 3.294, 20.056], [6.713, 7.034, 24.208], [1.461, 0.632, 24.635], [8.533, 4.252, 21.076], [5.954, 8.467, 15.111], [1.458, 3.074, 24.585], [10.375, 8.263, 19.762], [1.66, 5.977, 20.921], [4.958, 3.076, 24.589], [10.232, 6.605, 20.697], [3.211, 3.032, 22.629], [5.485, 6.658, 20.273], [6.786, 4.969, 20.21], [8.46, 5.886, 24.641], [9.516, 3.137, 17.99], [7.346, 5.236, 18.387], [5.699, 6.557, 15.668], [8.973, 1.497, 20.076], [10.212, 8.289, 22.628], [6.712, 8.287, 22.624], [6.792, 8.163, 20.468], [10.213, 7.036, 24.213], [4.962, 5.884, 24.63], [3.16, 4.347, 19.045], [10.213, 3.039, 22.627], [6.583, 0.601, 18.43], [3.213, 7.031, 24.204], [3.212, 8.283, 22.62], [10.214, 1.782, 24.209], [6.714, 0.315, 22.817], [6.713, 1.78, 24.212], [3.373, 10.021, 20.28], [7.893, 8.911, 15.816], [8.464, 0.632, 24.635], [1.462, 9.697, 23.106], [3.213, 1.781, 24.213], [10.116, 10.162, 19.961], [4.193, 1.329, 20.08], [8.462, 8.328, 24.581], [3.489, 6.017, 20.011], [4.962, 8.326, 24.578], [8.464, 3.074, 24.583], [4.962, 4.443, 23.11], [6.713, 5.562, 22.819], [8.463, 4.449, 23.113], [2.018, 10.24, 15.811], [3.276, 10.092, 18.153], [5.721, 2.592, 16.454], [1.464, 8.326, 24.579], [4.964, 9.697, 23.106], [4.706, 4.463, 21.026], [6.854, 1.205, 20.228], [1.464, 5.885, 24.636], [6.532, 2.996, 19.818], [6.707, 3.036, 22.632], [10.094, 5.226, 19.265], [3.227, 8.246, 17.764], [9.356, 7.25, 17.415], [7.015, 8.393, 18.506], [0.438, 5.439, 16.539], [6.472, 1.029, 16.715], [8.08, 1.333, 16.188], [1.013, 0.848, 18.125], [1.47, 10.152, 20.92], [4.161, 2.7, 15.727], [0.33, 8.124, 15.075], [1.608, 3.959, 14.026], [3.308, 8.106, 19.565], [1.317, 2.902, 20.566], [0.433, 7.135, 16.525], [9.261, 8.779, 13.866], [9.348, 10.064, 17.996], [3.758, 4.386, 15.707], [4.149, 6.024, 16.172], [5.628, 10.331, 15.815], [8.344, 8.704, 17.471], [6.967, 4.89, 13.338], [3.06, 1.938, 16.845], [2.37, 8.705, 14.691]]}, "structure_after_r2SCAN": {"cell_angstrom": [10.5, 10.5, 30.0], "elements": "O O Si O Si Si Si O O O O Si O O O O O O O Si O Si O Si O Si Si O O Si O Si O O O O O Si O O Si O Si Si O O Si O O O O Si Si O O O Si O Si O O O O O O O O Si O Si Si O Hf O O Hf O Hf O O Hf O Hf O O O O O Hf Hf O O Hf O O O O Hf O O Hf O O O O O O O Hf Hf O O O O Hf O Hf O Hf Hf O O Hf Hf Hf O O Hf O O Hf O Hf O O O O Hf O Hf O O O O Ge O O O Ge O O O Ge O O O O Ge Sc O O Ge O Ge O O Sc", "tags": "01110001101101101001010101101101101111000100010111111011000110001001110122111111122221211221121121211211112212212122222112221121222221112211212111111111111111111111111", "positions_angstrom": [[1.367, 3.552, 9.39], [3.27, 4.936, 10.624], [6.807, 4.988, 9.93], [5.258, 3.553, 11.962], [2.68, 0.043, 7.594], [1.785, 3.06, 7.893], [7.221, 2.867, 6.278], [4.578, 8.843, 13.591], [8.761, 8.763, 11.249], [1.906, 1.447, 7.826], [6.301, 9.705, 11.75], [2.494, 5.379, 13.944], [5.672, 4.278, 8.981], [0.431, 9.084, 12.535], [3.918, 8.539, 11.082], [3.459, 10.0, 8.94], [4.159, 2.213, 14.039], [0.466, 3.497, 6.968], [2.461, 7.602, 8.92], [2.455, 0.587, 17.2], [6.526, 1.433, 5.877], [0.281, 5.946, 12.159], [8.234, 2.994, 7.63], [7.682, 9.94, 10.895], [9.153, 5.465, 6.9], [4.542, 4.993, 11.64], [8.707, 1.402, 12.795], [6.089, 9.77, 7.111], [8.431, 0.836, 11.26], [4.725, 9.518, 12.109], [8.081, 5.749, 9.219], [10.413, 8.62, 11.095], [0.728, 4.522, 11.558], [5.876, 3.805, 6.491], [0.399, 2.183, 15.505], [0.151, 7.006, 10.951], [5.763, 5.854, 10.927], [2.019, 3.906, 10.804], [10.291, 7.312, 8.214], [7.688, 7.738, 7.689], [4.943, 3.433, 7.802], [9.998, 2.398, 13.022], [8.811, 6.591, 8.021], [9.366, 3.856, 6.748], [3.839, 0.305, 6.447], [2.841, 6.53, 15.136], [5.399, 0.698, 6.843], [2.709, 2.668, 11.589], [7.579, 7.503, 13.819], [3.885, 5.407, 13.072], [1.495, 6.386, 13.137], [8.073, 5.931, 13.979], [6.84, 3.632, 12.357], [5.242, 8.067, 8.901], [7.563, 3.939, 10.925], [9.429, 5.947, 13.035], [3.756, 8.474, 9.472], [8.5, 3.417, 5.359], [6.584, 8.789, 8.278], [3.961, 0.44, 12.129], [8.47, 5.456, 15.462], [1.533, 9.385, 7.298], [3.312, 3.668, 7.591], [7.314, 9.8, 9.327], [8.772, 0.109, 13.734], [0.505, 9.265, 9.691], [5.182, 1.82, 8.034], [0.812, 2.511, 13.994], [7.38, 2.305, 13.067], [3.222, 1.704, 12.799], [1.046, 8.33, 8.477], [1.814, 1.32, 13.505], [8.834, 9.905, 23.08], [5.336, 0.84, 24.607], [8.499, 6.849, 20.733], [9.231, 5.141, 17.282], [4.12, 8.471, 16.111], [3.584, 3.091, 20.419], [8.616, 9.875, 20.843], [5.66, 9.858, 20.908], [9.937, 1.512, 17.025], [10.581, 5.773, 22.799], [1.829, 4.654, 23.084], [3.584, 0.517, 22.796], [3.582, 5.764, 22.789], [1.742, 8.071, 17.488], [10.584, 0.522, 22.788], [4.034, 6.537, 17.805], [10.297, 3.398, 19.966], [7.084, 7.24, 24.181], [1.832, 0.839, 24.608], [8.92, 4.396, 21.04], [6.072, 8.504, 15.061], [1.829, 3.281, 24.558], [10.725, 8.339, 19.733], [1.992, 5.934, 20.915], [5.328, 3.282, 24.562], [10.562, 6.656, 20.624], [3.581, 3.238, 22.602], [5.812, 6.756, 20.302], [7.1, 4.998, 20.232], [8.831, 6.093, 24.614], [9.762, 3.247, 17.929], [7.599, 5.275, 18.408], [5.813, 6.582, 15.608], [9.344, 1.568, 19.905], [10.582, 8.496, 22.601], [7.082, 8.494, 22.598], [7.128, 8.24, 20.475], [10.583, 7.243, 24.186], [5.333, 6.091, 24.603], [3.532, 4.412, 19.01], [10.584, 3.246, 22.6], [6.825, 0.674, 18.342], [3.584, 7.238, 24.177], [3.583, 8.49, 22.593], [10.584, 1.989, 24.182], [7.084, 0.521, 22.79], [7.084, 1.987, 24.186], [3.711, 10.087, 20.264], [8.032, 8.895, 15.789], [8.834, 0.839, 24.608], [1.833, 9.904, 23.08], [3.583, 1.987, 24.186], [10.511, 10.25, 19.849], [4.349, 1.407, 19.914], [8.832, 8.534, 24.554], [3.835, 6.083, 19.981], [5.332, 8.532, 24.551], [8.835, 3.281, 24.556], [5.332, 4.649, 23.083], [7.084, 5.769, 22.792], [8.833, 4.656, 23.086], [2.159, 10.297, 15.842], [3.455, 10.136, 18.142], [5.789, 2.626, 16.422], [1.835, 8.533, 24.552], [5.334, 9.903, 23.08], [5.054, 4.56, 20.997], [7.255, 1.164, 20.143], [1.835, 6.092, 24.61], [6.896, 2.994, 19.923], [7.078, 3.242, 22.605], [10.425, 5.328, 19.168], [3.449, 8.294, 17.748], [9.559, 7.3, 17.406], [7.227, 8.466, 18.508], [0.61, 5.495, 16.425], [6.628, 1.106, 16.64], [8.232, 1.486, 16.151], [1.161, 0.834, 18.189], [1.819, 10.244, 20.896], [4.222, 2.708, 15.708], [0.492, 8.213, 15.077], [1.688, 3.936, 14.027], [3.62, 8.166, 19.541], [1.624, 2.918, 20.445], [0.63, 7.193, 16.495], [9.361, 8.793, 13.88], [9.549, 10.08, 17.917], [3.835, 4.403, 15.652], [4.285, 6.018, 16.134], [5.819, 10.392, 15.735], [8.525, 8.739, 17.431], [7.018, 4.889, 13.353], [3.123, 2.011, 16.866], [2.544, 8.771, 14.731]]}, "run_times": ["melt and quench of 2 cells with the learned potential PET-MAD, 64 runs (167 atoms): 2,068 to 11,118 s each on 4 vCPUs (AMD EPYC, Intel Xeon).", "r²SCAN relaxation, 128 runs (167 atoms): 99 to 1,210 s each on 16 vCPUs (AMD EPYC, Intel Xeon).", "HSE06 single point, 4 runs (167 atoms): 429 to 736 s each on 16 vCPUs (AMD EPYC)."]}